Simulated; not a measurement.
{"formula": "Ba8SrAu6", "space_group": "R-3", "property": "one free layer's structure and bands, and the energy to peel it off the crystal", "method": {"name": "r²SCAN+rVV10", "program": "dft", "known_error": "In our tests its exfoliation energies lay within the wide scatter of measurements for three crystals and 35% under the one measurement for a fourth, and of gapless layers only graphene has been compared, whose work function it put 0.3 eV too low."}, "notes": ["The layer's values leave out spin–orbit coupling.", "The layer was relaxed with about 14 Å of vacuum between its images, keeping its symmetry, and wasn't tested for distortions or unstable vibrations. Its cell is converged to about 0.3% by its stress, with any steps made between relaxations in fixed cells.", "The space group and the ground state are the bulk crystal's, as are the sizes of the errors in the later notes, though their warnings about the method hold for the layer too."], "caution": "Some of these results are doubtful; see the notes after them.", "structure": {"free_layer": {"layer_group_in_its_standard_setting": "p-31m", "cell": {"a": 8.092, "b": 8.092, "gamma": 120.0}, "columns": ["element", "x", "y", "height_Å"], "atoms": [["Ba", 0.0, 0.3331, -3.629], ["Ba", 0.3331, 0.0, -3.629], ["Ba", 0.6669, 0.6669, -3.629], ["Ba", 0.3333, 0.6667, 0.0], ["Ba", 0.6667, 0.3333, 0.0], ["Ba", 0.0, 0.6669, 3.629], ["Ba", 0.3331, 0.3331, 3.629], ["Ba", 0.6669, 0.0, 3.629], ["Sr", 0.0, 0.0, 0.0], ["Au", 0.0, 0.672, -1.887], ["Au", 0.328, 0.328, -1.887], ["Au", 0.672, 0.0, -1.887], ["Au", 0.0, 0.328, 1.887], ["Au", 0.328, 0.0, 1.887], ["Au", 0.672, 0.672, 1.887]], "relaxed_in": "r²SCAN+rVV10"}, "bulk_crystal": {"cell": {"a": 8.092, "c": 33.727}, "sites": [["Ba", "6c", 0, 0, 0.3334], ["Ba", "18f", 0, 0.3345, 0.8919], ["Sr", "3a", 0, 0, 0], ["Au", "18f", 0, 0.3269, 0.0558]], "relaxed_in": "r²SCAN+rVV10", "starting_structure": "a calculated one from the Alexandria database"}}, "values": {"exfoliation_energy_meV_per_Å2": 34.9, "exfoliation_energy_meV_per_atom": 132, "exfoliation_energy_from_a_better_stacking_meV_per_Å2": 35.8, "layer_band_gap_eV": 0.0, "layer_states_at_fermi_level_per_eV_per_atom": 0.88, "layer_work_function_eV": 2.68, "layer_magnetic_order": "none", "layer_thickness_between_outermost_nuclei_Å": 7.26, "layer_strain_when_freed_percent": 0.0, "layer_spacing_in_the_crystal_Å": 11.24, "shortest_contact_between_layers_Å": 4.78}, "ground_state": {"method": "r²SCAN+rVV10", "program": "dft", "energy_above_hull_meV_per_atom": 53, "magnetic_order": "none"}, "notes_on_the_results": {"notes": ["Those differ slightly, which adds to the error of any difference between the runs, and can by itself fail a check.", "By an estimate from runs of rigid layers, the crystal would gain 0.9 meV/Å² by sliding its layers to another stacking.", "The shortest contact between the crystal's layers is Ba–Ba, which may be partly a chemical bond, unlike those in the van der Waals crystals of our tests."]}, "run_times": {"this_property": ["r²SCAN+rVV10 single point, 6 runs (15 atoms, 294 k-points): 14 s to 1.8 min each on 16 vCPUs, summing to 5.0 min.", "r²SCAN+rVV10 single point, 4 runs (15 atoms, 49 k-points, cell with vacuum): from 14 s to 2.5 min (spin-polarised) on 16 vCPUs (AMD EPYC), summing to 4.9 min.", "r²SCAN+rVV10 relaxation in a fixed cell (15 atoms, 49 k-points, cell with vacuum, 3 steps): 55 s on 16 vCPUs (AMD EPYC).", "r²SCAN+rVV10 single point with band energies (15 atoms, 49 k-points, bands at 35 k-points, cell with vacuum): 35 s on 16 vCPUs (AMD EPYC).", "Together these used 3.0 vCPU-hours."]}}